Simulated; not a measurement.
{"formula": "CeHICl", "space_group": "P6_3mc", "property": "orbital make-up of the electronic states", "method": {"name": "r²SCAN+rVV10, with Löwdin's projections of the states", "program": "our DFT code", "known_error": "In our tests on 61 crystals, our DFT code and VASP agreed within 0.05 eV on a centre and 1 point on a share nine times in ten, but another choice of orbitals often changes a share by 10 to 60% of itself, and typically moves a centre by 0.1 eV, or by 0.3 for an early metal's d and 0.7 for a metal's p."}, "notes": ["Our DFT code projects the states on free atoms' orbitals, made orthogonal by Löwdin's method, and our own script averages over energy, so counts and shares are approximate.", "A shell's centre is the mean energy of the middle 80% of its filled states, over all its element's atoms, and its marks are the means around their 10% and 90% points. Its count includes its share of the bonds, so a formally empty shell has one too.", "Energies are from the valence-band top, and states are counted down to −12 eV, or −17 for Ce 5d, I 5p and Cl 3p. A shell may have gaps between its marks, so its centre is a mean and needn't be a level. Weight in a distant band can pull a mark far out, and the centre too.", "The shares of the highest filled and the lowest empty state are means over any states that are degenerate with them. Those within 0.3 eV can differ, since a flatter band nearby can outweigh that state.", "The rest of the states lies in shells that aren't named, such as most elements' outer s, or in no orbital, as between the atoms. Most metals' empty p shells aren't projected on, so their neighbours' counts and shares take in part of that weight.", "The d shell of Ce is wide enough to take in part of the neighbours' states, so its weight in the filled states can be too high.", "These states are calculated without spin–orbit coupling, which would split Ce 4f and I 5p.", "The remaining notes are on the crystal's structure and ground state.", "r²SCAN leaves the 4f electron of trivalent Ce at the Fermi level, which can make an insulator a metal. A partly filled 4f shell has several states in r²SCAN, and a calculation can end in one that is up to 0.1 eV per atom above the lowest.", "r²SCAN+rVV10 can choose the wrong magnetic order, or give one to a crystal that really has none."], "caution": "The crystal's structure or ground state is in some doubt; see the notes after the results.", "structure": {"cell": {"a": 4.072, "c": 14.161}, "sites": [["Ce", "2a", 0, 0, 0], ["H", "2b", "1/3", "2/3", 0.0039], ["I", "2b", "1/3", "2/3", 0.6564], ["Cl", "2b", "1/3", "2/3", 0.3797]], "relaxed_in": "r²SCAN+rVV10", "starting_structure": "a calculated one from the Open Quantum Materials Database"}, "values": {"filled_shells": {"Ce 5d": {"electrons_per_atom": 1.8, "centre_eV": null, "lower_mark_eV": null, "upper_mark_eV": -2.2}, "Ce 4f": {"electrons_per_atom": 1.2, "centre_eV": -0.26, "lower_mark_eV": -2.7, "upper_mark_eV": 0.0}, "H 1s": {"electrons_per_atom": 1.1, "centre_eV": -3.3, "lower_mark_eV": -5.2, "upper_mark_eV": -2.3}, "I 5p": {"electrons_per_atom": 5.2, "centre_eV": -2.82, "lower_mark_eV": -4.2, "upper_mark_eV": -2.0}, "Cl 3p": {"electrons_per_atom": 5.3, "centre_eV": -4.5, "lower_mark_eV": -5.2, "upper_mark_eV": -3.3}}, "shares_within_0.3_eV_of_the_valence_band_top_percent": {"Ce 4f": 98, "I 5p": 1}, "shares_within_0.3_eV_of_the_conduction_band_bottom_percent": {"Ce 4f": 97, "Ce 5d": 1, "I 5p": 1}, "shares_of_the_highest_filled_state_percent": {"Ce 4f": 99}, "shares_of_the_lowest_empty_state_percent": {"Ce 4f": 99, "the rest": 1}, "other_spins_edge_below_the_valence_band_top_eV": 1.69, "other_spins_edge_above_the_conduction_band_bottom_eV": 0.78, "top_and_bottom_have_opposite_spins": false}, "ground_state": {"method": "r²SCAN+rVV10", "program": "our DFT code", "energy_above_hull_meV_per_atom": 3, "magnetic_order": "ferromagnetic", "kind_of_order_is_decided_in_this_method": false}, "notes_on_the_results": {"notes": ["Part of Ce 5d lies far down, among the s bands, which pull its lower mark down to −9.6 eV, and can pull its centre too, which comes out at −3.83 eV, so neither is given as a value.", "The remaining notes are on the crystal's structure and ground state.", "The magnetic order is undecided, since the lowest states are too close to rank with confidence.", "The gap depends on the order: in r²SCAN+rVV10 and on the same k-points, another state, with opposed spins and no net moment, has a gap that is 0.08 eV wider.", "Beside the open 4f shell of trivalent Ce, the gap in r²SCAN+rVV10 usually opens at the 4f levels, and one of this size was typically a third of HSE06's in our tests."]}, "run_times": {"this_property": ["Our DFT code, r²SCAN+rVV10 single point with density of states, with its SCF unconverged (32 atoms, 48 k-points, 224-point k-mesh for the density of states, spin-polarised): 17 min on 16 vCPUs (Intel Xeon).", "Our DFT code, r²SCAN+rVV10 single point with density of states (32 atoms, 48 k-points, 224-point k-mesh for the density of states, spin-polarised): 28 min on 32 vCPUs (Intel Xeon).", "Together these used 19 vCPU-hours."]}}